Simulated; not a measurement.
{"formula": "Ba2YSbO6", "space_group": "Fm-3m", "property": "Seebeck coefficient against doping and temperature", "of": {"carriers": "electrons"}, "method": {"name": "Boltzmann equation at a constant relaxation time, on r²SCAN's bands with spin–orbit coupling", "program": "The DFT code and BoltzTraP2 26.3.1"}, "notes": ["BoltzTraP2 interpolated the bands from 69 k-points that symmetry leaves distinct, and misses further points near the edges by about 1 meV.", "Each mass is that of one parabolic band with as many electrons and the same conductivity or Seebeck coefficient.", "While one sign of carrier conducts, the coefficient depends on how the relaxation time changes with energy, and not on its length. The second set of values has scattering in proportion to the density of states, which in doped crystals missed measurements by more, nearly always falling short, and sometimes had the wrong sign.", "Doping only moves the Fermi level in the static crystal's bands, which is crude at 10²¹ per cm³. Phonon drag and polarons are left out, and whether the crystal can be so doped or so heated isn't calculated.", "The remaining notes are on the crystal's structure and ground state.", "The gap in r²SCAN is typically 20 to 30% too narrow, by our tests."], "caution": "Some of these results are doubtful; see the notes after them.", "structure": {"cell": {"a": 8.434}, "sites": [["Ba", "8c", 0.25, 0.25, 0.25], ["Y", "4a", 0, 0, 0], ["Sb", "4b", 0.5, 0.5, 0.5], ["O", "24e", 0.2639, 0, 0]], "relaxed_in": "r²SCAN", "starting_structure": "a calculated one from the Materials Project"}, "values": {"net_doping_per_cm3": [1e+18, 1e+19, 1e+20, 1e+21], "seebeck_coefficient_microvolt_per_K": {"300 K": [-389, -202, -98, -40], "600 K": [-528, -336, -185, -78], "900 K": [-624, -428, -250, -112]}, "seebeck_coefficient_with_scattering_by_density_of_states_microvolt_per_K": {"300 K": [-332, -148, -5, -15], "600 K": [-423, -229, -65, -25], "900 K": [-494, -298, -122, -36]}, "conductivity_over_relaxation_time_1e18_per_ohm_m_s": {"300 K": [0.063, 0.63, 5.7, 44], "600 K": [0.058, 0.57, 5.3, 42], "900 K": [0.051, 0.51, 4.8, 39]}, "fermi_level_above_the_conduction_band_bottom_eV": {"300 K": [-0.05, 0.02, 0.15, 0.37], "600 K": [-0.17, -0.04, 0.11, 0.36], "900 K": [-0.32, -0.14, 0.06, 0.33]}, "conductivity_mass_in_electron_masses": {"300 K": [0.44, 0.45, 0.5, 0.64], "600 K": [0.49, 0.49, 0.53, 0.67], "900 K": [0.55, 0.56, 0.58, 0.71]}, "seebeck_mass_in_electron_masses": {"300 K": [0.44, 0.46, 0.76, 1.3], "600 K": [0.65, 0.68, 0.91, 1.4], "900 K": [0.92, 0.93, 1.1, 1.4]}, "highest_power_factor_over_relaxation_time_1e10_W_per_m_K2_s": {"300 K": 8.8, "600 K": 28, "900 K": 50}, "doping_at_that_power_factor_per_cm3": {"300 K": 3e+20, "600 K": 5e+20, "900 K": 8e+20}, "seebeck_coefficient_at_that_power_factor_microvolt_per_K": {"300 K": -71, "600 K": -105, "900 K": -126}, "with_a_coefficient_of_at_least_100_microvolt_per_K": {"highest_power_factor_over_relaxation_time_1e10_W_per_m_K2_s": {"300 K": 4.9}, "doping_at_that_power_factor_per_cm3": {"300 K": 9e+19}, "seebeck_coefficient_at_that_power_factor_microvolt_per_K": {"300 K": -100}}, "gap_of_these_bands_eV": 4.76}, "ground_state": {"method": "r²SCAN", "program": "dft", "energy_above_hull_meV_per_atom": 0, "magnetic_order": "none"}, "notes_on_the_results": {"notes": ["The bands have a gap of 4.76 eV, against a gap of 4.76 eV without spin–orbit coupling.", "Within 0.3 eV of their bottom, the conduction bands have minima at Γ (one valley) and at X (3 valleys, 0.16 eV higher). Valleys with a barrier of under 15 meV between them count as one.", "The highest power factor is sought among the dopings of 10¹⁷ to 10²¹ per cm³ that give the coefficient the carriers' own sign, and leave the Fermi level within 0.5 eV of the gap. At 300 K its coefficient is under 100 μV/K in size, so the carriers' own conduction of heat would leave a poor thermoelectric."], "on_the_method": {"known_error": "In our only tests with gaps over 1 eV in r²SCAN, on three oxides and TiCoSb, whose gaps reach 2.2 eV, it fell short of all 14 measured coefficients, typically by a third."}}, "run_times": {"this_property": ["r²SCAN+SOC single point with band energies, 2 runs (10 atoms, 4×4×4 k-mesh): 9 s (bands at 20 k-points) and 12 s (bands at 63 k-points) on 16 vCPUs (AMD EPYC).", "r²SCAN+SOC single point with band energies (10 atoms, 4×4×4 k-mesh, bands at 10 k-points): 14 s on 4 vCPUs (AMD EPYC).", "BoltzTraP2, band interpolation and Boltzmann transport (10 atoms, 14 bands, 69 irreducible k-points): 9 s on 4 vCPUs (Intel Xeon).", "BoltzTraP2, band interpolation and search for valleys (10 atoms, 14 bands, 69 irreducible k-points): 3 s on 4 vCPUs (Intel Xeon).", "Together these used 7.3 vCPU-minutes."]}}